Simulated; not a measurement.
{"material": "amorphous Ga₀.₈Si₀.₂O₀.₉₇N₀.₄₂ on 4H-SiC", "family": "amorphous insulators on GaN and silicon carbide", "design": {"channel": "4H-SiC", "host": "Ga", "guest": "Si", "share": 0.2, "nitrogen": 0.3}, "what": "one periodic stack of amorphous Ga₀.₈Si₀.₂O₀.₉₇N₀.₄₂ and 4H-SiC(0001), with two interfaces", "formula": "Ga40C120H24N24O56Si130", "method": "Quenched from the melt with the learned potential PET-MAD, and partly relaxed in r²SCAN with the channel's inner planes held. The barriers use this stack's line-up, HSE06 edges for the channel, and dielectric-dependent PBE0 edges for the vibrating glass. The channel is two mirrored halves, whose backs are capped with hydrogen and face each other across a gap.", "check_against_measurements": {"summary": "Barriers for holes were compared with 18 photoemission values from three groups, mostly of simple oxides on GaN. A change of insulator within one group's values was 0.63 eV off, against 1.03 eV for predicting no change, but among the metal oxides alone it was hardly better than predicting no change. Barriers for electrons failed the same check (1.6 eV off, no better than no change), and oxynitrides, the interface's own dipole and the other properties are unchecked.", "properties": {"barrier for holes": {"bar": "missed, with an error in a change of 0.63 eV, where 0.5 was allowed and predicting no change gives 1.03", "least_change_taken_as_resolved": "0.65 eV"}}, "failed": {"barrier for electrons": "an error in a change of 1.63 eV, against a bar of 0.50 and 1.60 for predicting no change"}}, "known_limit": "Against 12 measured cases on GaN and SiC, ten of this method's conduction edges were within about 0.8 eV, as often high as low. MgO's was about 3 eV too low, and that of an oxide of Al and Ti 1.5 eV too high. So a change in the barrier for electrons between insulators was no better than predicting none.", "caveats": ["By our own rule, a cell is partly crystallised if its cations' strongest Bragg peak is over half a perfect crystal's. Glassy ones have 0.15 to 0.4 of it, and some lie between.", "The hybrid's gaps of these glasses can miss those of real films by about 2 eV either way. Silica's is 9.9 eV against a measured 8.9 (Afanas'ev and Stesmans, 2000), and MgO's barriers on GaN are 2.3 eV for holes and 0.1 for electrons, against a measured 1.2 and 2.8 (Supardan and colleagues, 2019)."], "quench_ps": 13.8, "partly_crystallised": false, "strongest_bragg_peak_of_the_cations": 0.278, "barriers_ev": {"electrons": 0.055, "holes": 0.816}, "r2scan_gap_at_one_k_point_ev": 1.926, "largest_force_left_ev_angstrom": 0.155, "structure_from_learned_potential": {"lattice_angstrom": [[9.228, 5.328, 0.0], [-9.228, 5.328, 0.0], [0.0, 0.0, 46.142]], "sites_fractional": [["Si", 0.9973, 0.5006, 0.5945], ["Si", 0.1637, 0.8351, 0.5944], ["Si", 0.999, 0.004, 0.5927], ["Si", 0.1706, 0.3359, 0.5959], ["Si", 0.3294, 0.6686, 0.5957], ["Si", 0.335, 0.1684, 0.5943], ["Si", 0.5018, 0.5068, 0.5944], ["Si", 0.6647, 0.8356, 0.5932], ["Si", 0.4985, 0.0013, 0.5927], ["Si", 0.6654, 0.3397, 0.5936], ["Si", 0.8347, 0.6712, 0.5943], ["Si", 0.8317, 0.1698, 0.593], ["C", 0.1642, 0.6676, 0.581], ["C", 0.3321, 0.0011, 0.5804], ["C", 0.1685, 0.1699, 0.5808], ["C", 0.3339, 0.5039, 0.5816], ["C", 0.4976, 0.8336, 0.5805], ["C", 0.4996, 0.3386, 0.5805], ["C", 0.6681, 0.6704, 0.5805], ["C", 0.8305, 0.0024, 0.5797], ["C", 0.6653, 0.1711, 0.5803], ["C", 0.8335, 0.5041, 0.5806], ["C", 0.9991, 0.836, 0.5803], ["C", 0.0025, 0.3354, 0.5813], ["Si", 0.1663, 0.6666, 0.5398], ["Si", 0.3328, 0.0, 0.5394], ["Si", 0.1672, 0.1677, 0.5396], ["Si", 0.3331, 0.5005, 0.54], ["Si", 0.4992, 0.8329, 0.5394], ["Si", 0.4998, 0.3345, 0.5395], ["Si", 0.667, 0.6671, 0.5393], ["Si", 0.8326, 0.0003, 0.539], ["Si", 0.6664, 0.1676, 0.5392], ["Si", 0.8336, 0.501, 0.5394], ["Si", 0.9998, 0.8334, 0.5393], ["Si", 0.0011, 0.3338, 0.5398], ["C", 0.1667, 0.5, 0.5258], ["C", 0.3333, 0.8333, 0.5258], ["C", 0.1667, 1.0, 0.5258], ["C", 0.3333, 0.3333, 0.5258], ["C", 0.5, 0.6667, 0.5258], ["C", 0.5, 0.1667, 0.5258], ["C", 0.6667, 0.5, 0.5258], ["C", 0.8333, 0.8333, 0.5258], ["C", 0.6667, 1.0, 0.5258], ["C", 0.8333, 0.3333, 0.5258], ["C", 0.0, 0.6667, 0.5258], ["C", 0.0, 0.1667, 0.5258], ["Si", 0.1667, 0.5, 0.4848], ["Si", 0.3333, 0.8333, 0.4848], ["Si", 0.1667, 1.0, 0.4848], ["Si", 0.3333, 0.3333, 0.4848], ["Si", 0.5, 0.6667, 0.4848], ["Si", 0.5, 0.1667, 0.4848], ["Si", 0.6667, 0.5, 0.4848], ["Si", 0.8333, 0.8333, 0.4848], ["Si", 0.6667, 1.0, 0.4848], ["Si", 0.8333, 0.3333, 0.4848], ["Si", 0.0, 0.6667, 0.4848], ["Si", 0.0, 0.1667, 0.4848], ["C", 0.1667, 0.6667, 0.4711], ["C", 0.3333, 0.0, 0.4711], ["C", 0.1667, 0.1667, 0.4711], ["C", 0.3333, 0.5, 0.4711], ["C", 0.5, 0.8333, 0.4711], ["C", 0.5, 0.3333, 0.4711], ["C", 0.6667, 0.6667, 0.4711], ["C", 0.8333, 0.0, 0.4711], ["C", 0.6667, 0.1667, 0.4711], ["C", 0.8333, 0.5, 0.4711], ["C", 0.0, 0.8333, 0.4711], ["C", 0.0, 0.3333, 0.4711], ["Si", 0.1667, 0.6667, 0.4302], ["Si", 0.3333, 0.0, 0.4302], ["Si", 0.1667, 0.1667, 0.4302], ["Si", 0.3333, 0.5, 0.4302], ["Si", 0.5, 0.8333, 0.4302], ["Si", 0.5, 0.3333, 0.4302], ["Si", 0.6667, 0.6667, 0.4302], ["Si", 0.8333, 0.0, 0.4302], ["Si", 0.6667, 0.1667, 0.4302], ["Si", 0.8333, 0.5, 0.4302], ["Si", 0.0, 0.8333, 0.4302], ["Si", 0.0, 0.3333, 0.4302], ["C", 1.0, 0.5, 0.4167], ["C", 0.1667, 0.8333, 0.4167], ["C", 0.0, 0.0, 0.4167], ["C", 0.1667, 0.3333, 0.4167], ["C", 0.3333, 0.6667, 0.4167], ["C", 0.3333, 0.1667, 0.4167], ["C", 0.5, 0.5, 0.4167], ["C", 0.6667, 0.8333, 0.4167], ["C", 0.5, 1.0, 0.4167], ["C", 0.6667, 0.3333, 0.4167], ["C", 0.8333, 0.6667, 0.4167], ["C", 0.8333, 0.1667, 0.4167], ["Si", 1.0, 0.5, 0.3756], ["Si", 0.1667, 0.8333, 0.3756], ["Si", 0.0, 0.0, 0.3756], ["Si", 0.1667, 0.3333, 0.3756], ["Si", 0.3333, 0.6667, 0.3756], ["Si", 0.3333, 0.1667, 0.3756], ["Si", 0.5, 0.5, 0.3756], ["Si", 0.6667, 0.8333, 0.3756], ["Si", 0.5, 1.0, 0.3756], ["Si", 0.6667, 0.3333, 0.3756], ["Si", 0.8333, 0.6667, 0.3756], ["Si", 0.8333, 0.1667, 0.3756], ["C", 0.1667, 0.6667, 0.362], ["C", 0.3333, 0.0, 0.362], ["C", 0.1667, 0.1667, 0.362], ["C", 0.3333, 0.5, 0.362], ["C", 0.5, 0.8333, 0.362], ["C", 0.5, 0.3333, 0.362], ["C", 0.6667, 0.6667, 0.362], ["C", 0.8333, 0.0, 0.362], ["C", 0.6667, 0.1667, 0.362], ["C", 0.8333, 0.5, 0.362], ["C", 0.0, 0.8333, 0.362], ["C", 0.0, 0.3333, 0.362], ["H", 0.1667, 0.6667, 0.3388], ["H", 0.3333, 0.0, 0.3388], ["H", 0.1667, 0.1667, 0.3388], ["H", 0.3333, 0.5, 0.3388], ["H", 0.5, 0.8333, 0.3388], ["H", 0.5, 0.3333, 0.3388], ["H", 0.6667, 0.6667, 0.3388], ["H", 0.8333, 0.0, 0.3388], ["H", 0.6667, 0.1667, 0.3388], ["H", 0.8333, 0.5, 0.3388], ["H", 0.0, 0.8333, 0.3388], ["H", 0.0, 0.3333, 0.3388], ["Si", 0.9984, 0.496, 0.9993], ["Si", 0.1646, 0.8324, 0.0004], ["Si", 0.0014, 0.0016, 0.0012], ["Si", 0.166, 0.3355, 0.9999], ["Si", 0.3291, 0.6682, 1.0], ["Si", 0.3341, 0.1701, 0.9967], ["Si", 0.5026, 0.5104, 0.9984], ["Si", 0.6654, 0.834, 0.0025], ["Si", 0.4985, 0.0007, 1.0], ["Si", 0.6698, 0.3401, 0.0004], ["Si", 0.8354, 0.6656, 0.9997], ["Si", 0.8313, 0.1692, 0.0028], ["C", 0.1627, 0.6654, 0.0135], ["C", 0.3321, 0.003, 0.0126], ["C", 0.1692, 0.1689, 0.0127], ["C", 0.3336, 0.5032, 0.0131], ["C", 0.4983, 0.8341, 0.0138], ["C", 0.4994, 0.3381, 0.0113], ["C", 0.669, 0.6691, 0.0138], ["C", 0.8332, 0.0015, 0.0141], ["C", 0.6641, 0.1694, 0.0139], ["C", 0.8359, 0.5012, 0.0142], ["C", 0.9996, 0.8344, 0.0136], ["C", 0.9999, 0.3334, 0.0145], ["Si", 0.1656, 0.6661, 0.0545], ["Si", 0.333, 0.0012, 0.0541], ["Si", 0.168, 0.1672, 0.0542], ["Si", 0.3336, 0.5006, 0.0542], ["Si", 0.4992, 0.8331, 0.0548], ["Si", 0.4992, 0.334, 0.0537], ["Si", 0.6667, 0.6664, 0.0547], ["Si", 0.8336, 0.0001, 0.0552], ["Si", 0.6659, 0.1674, 0.0549], ["Si", 0.8342, 0.5003, 0.0547], ["Si", 0.0, 0.8333, 0.0546], ["Si", 0.0004, 0.3339, 0.055], ["C", 0.1667, 0.5, 0.0681], ["C", 0.3333, 0.8333, 0.0681], ["C", 0.1667, 1.0, 0.0681], ["C", 0.3333, 0.3333, 0.0681], ["C", 0.5, 0.6667, 0.0681], ["C", 0.5, 0.1667, 0.0681], ["C", 0.6667, 0.5, 0.0681], ["C", 0.8333, 0.8333, 0.0681], ["C", 0.6667, 1.0, 0.0681], ["C", 0.8333, 0.3333, 0.0681], ["C", 0.0, 0.6667, 0.0681], ["C", 0.0, 0.1667, 0.0681], ["Si", 0.1667, 0.5, 0.1091], ["Si", 0.3333, 0.8333, 0.1091], ["Si", 0.1667, 1.0, 0.1091], ["Si", 0.3333, 0.3333, 0.1091], ["Si", 0.5, 0.6667, 0.1091], ["Si", 0.5, 0.1667, 0.1091], ["Si", 0.6667, 0.5, 0.1091], ["Si", 0.8333, 0.8333, 0.1091], ["Si", 0.6667, 1.0, 0.1091], ["Si", 0.8333, 0.3333, 0.1091], ["Si", 0.0, 0.6667, 0.1091], ["Si", 0.0, 0.1667, 0.1091], ["C", 0.1667, 0.6667, 0.1228], ["C", 0.3333, 0.0, 0.1228], ["C", 0.1667, 0.1667, 0.1228], ["C", 0.3333, 0.5, 0.1228], ["C", 0.5, 0.8333, 0.1228], ["C", 0.5, 0.3333, 0.1228], ["C", 0.6667, 0.6667, 0.1228], ["C", 0.8333, 0.0, 0.1228], ["C", 0.6667, 0.1667, 0.1228], ["C", 0.8333, 0.5, 0.1228], ["C", 0.0, 0.8333, 0.1228], ["C", 0.0, 0.3333, 0.1228], ["Si", 0.1667, 0.6667, 0.1637], ["Si", 0.3333, 0.0, 0.1637], ["Si", 0.1667, 0.1667, 0.1637], ["Si", 0.3333, 0.5, 0.1637], ["Si", 0.5, 0.8333, 0.1637], ["Si", 0.5, 0.3333, 0.1637], ["Si", 0.6667, 0.6667, 0.1637], ["Si", 0.8333, 0.0, 0.1637], ["Si", 0.6667, 0.1667, 0.1637], ["Si", 0.8333, 0.5, 0.1637], ["Si", 0.0, 0.8333, 0.1637], ["Si", 0.0, 0.3333, 0.1637], ["C", 1.0, 0.5, 0.1772], ["C", 0.1667, 0.8333, 0.1772], ["C", 0.0, 0.0, 0.1772], ["C", 0.1667, 0.3333, 0.1772], ["C", 0.3333, 0.6667, 0.1772], ["C", 0.3333, 0.1667, 0.1772], ["C", 0.5, 0.5, 0.1772], ["C", 0.6667, 0.8333, 0.1772], ["C", 0.5, 1.0, 0.1772], ["C", 0.6667, 0.3333, 0.1772], ["C", 0.8333, 0.6667, 0.1772], ["C", 0.8333, 0.1667, 0.1772], ["Si", 1.0, 0.5, 0.2183], ["Si", 0.1667, 0.8333, 0.2183], ["Si", 0.0, 0.0, 0.2183], ["Si", 0.1667, 0.3333, 0.2183], ["Si", 0.3333, 0.6667, 0.2183], ["Si", 0.3333, 0.1667, 0.2183], ["Si", 0.5, 0.5, 0.2183], ["Si", 0.6667, 0.8333, 0.2183], ["Si", 0.5, 1.0, 0.2183], ["Si", 0.6667, 0.3333, 0.2183], ["Si", 0.8333, 0.6667, 0.2183], ["Si", 0.8333, 0.1667, 0.2183], ["C", 0.1667, 0.6667, 0.2319], ["C", 0.3333, 0.0, 0.2319], ["C", 0.1667, 0.1667, 0.2319], ["C", 0.3333, 0.5, 0.2319], ["C", 0.5, 0.8333, 0.2319], ["C", 0.5, 0.3333, 0.2319], ["C", 0.6667, 0.6667, 0.2319], ["C", 0.8333, 0.0, 0.2319], ["C", 0.6667, 0.1667, 0.2319], ["C", 0.8333, 0.5, 0.2319], ["C", 0.0, 0.8333, 0.2319], ["C", 0.0, 0.3333, 0.2319], ["H", 0.1667, 0.6667, 0.2551], ["H", 0.3333, 0.0, 0.2551], ["H", 0.1667, 0.1667, 0.2551], ["H", 0.3333, 0.5, 0.2551], ["H", 0.5, 0.8333, 0.2551], ["H", 0.5, 0.3333, 0.2551], ["H", 0.6667, 0.6667, 0.2551], ["H", 0.8333, 0.0, 0.2551], ["H", 0.6667, 0.1667, 0.2551], ["H", 0.8333, 0.5, 0.2551], ["H", 0.0, 0.8333, 0.2551], ["H", 0.0, 0.3333, 0.2551], ["O", 0.675, 0.6846, 0.6772], ["O", 0.9107, 0.1963, 0.8209], ["O", 0.1512, 0.1537, 0.6729], ["O", 0.3159, 0.6688, 0.9649], ["Ga", 0.5927, 0.4727, 0.7688], ["O", 0.3339, 0.5534, 0.6832], ["O", 0.8498, 0.4828, 0.9109], ["O", 0.8844, 0.9157, 0.7762], ["N", 0.3431, 0.8751, 0.8007], ["N", 0.464, 0.586, 0.8619], ["N", 0.8238, 0.9977, 0.9096], ["Ga", 0.9762, 0.8422, 0.8456], ["Ga", 0.3499, 0.5849, 0.8939], ["O", 0.4858, 0.7265, 0.9197], ["Ga", 0.8464, 0.8607, 0.6508], ["N", 0.9632, 0.8365, 0.6829], ["Ga", 0.1361, 0.4373, 0.9355], ["Ga", 0.6675, 0.0137, 0.6554], ["N", 0.8775, 0.436, 0.7333], ["Ga", 0.8425, 0.0186, 0.9491], ["O", 0.2921, 0.3889, 0.7355], ["Ga", 0.4029, 0.3099, 0.7161], ["Si", 0.2861, 0.2673, 0.6518], ["O", 0.9505, 0.2887, 0.9185], ["Ga", 0.1577, 0.9768, 0.9408], ["N", 0.3328, 0.9697, 0.6823], ["O", 0.2791, 0.4088, 0.9144], ["O", 0.3777, 0.7405, 0.7376], ["N", 0.0943, 0.7588, 0.8589], ["O", 0.6386, 0.9001, 0.7753], ["O", 0.7642, 0.869, 0.7219], ["O", 0.6632, 0.8347, 0.6296], ["O", 0.646, 0.1963, 0.9205], ["O", 0.6519, 0.4057, 0.8564], ["O", 0.9952, 0.0009, 0.9651], ["N", 0.1869, 0.6072, 0.9093], ["O", 0.6308, 0.6584, 0.7649], ["Ga", 0.6031, 0.3358, 0.8169], ["Ga", 0.1629, 0.9953, 0.6906], ["Si", 0.0465, 0.1857, 0.8375], ["O", 0.823, 0.7821, 0.8712], ["Ga", 0.1221, 0.185, 0.7444], ["O", 0.9881, 0.0064, 0.6277], ["O", 0.8194, 0.6501, 0.7249], ["Ga", 0.7242, 0.5283, 0.937], ["N", 0.5634, 0.41, 0.9109], ["O", 0.7276, 0.7202, 0.9229], ["N", 0.1774, 0.3537, 0.8282], ["N", 0.324, 0.6691, 0.6334], ["Ga", 0.8182, 0.3423, 0.6568], ["Ga", 0.0301, 0.5838, 0.8836], ["O", 0.1643, 0.3352, 0.9649], ["O", 0.7618, 0.1812, 0.8747], ["O", 0.748, 0.4668, 0.7895], ["O", 0.8219, 0.1615, 0.9668], ["Si", 0.5841, 0.6998, 0.942], ["Ga", 0.3637, 0.4544, 0.816], ["Ga", 0.9665, 0.6663, 0.6671], ["Ga", 0.3976, 0.3634, 0.9365], ["Ga", 0.6903, 0.325, 0.8891], ["Ga", 0.2855, 0.81, 0.654], ["Ga", 0.7576, 0.0168, 0.7409], ["N", 0.4733, 0.3845, 0.8012], ["O", 0.4976, 0.9972, 0.6286], ["O", 0.1609, 0.8291, 0.9645], ["Ga", 0.2517, 0.909, 0.8785], ["N", 0.3473, 0.1765, 0.6312], ["N", 0.5174, 0.5374, 0.9609], ["O", 0.8246, 0.1715, 0.6287], ["Ga", 0.3371, 0.5678, 0.7223], ["O", 0.026, 0.8186, 0.8036], ["O", 0.1311, 0.6578, 0.6758], ["N", 0.5859, 0.3945, 0.7309], ["O", 0.0145, 0.1808, 0.8723], ["N", 0.9477, 0.1826, 0.7402], ["Ga", 0.4292, 0.7908, 0.7778], ["Ga", 0.1553, 0.5017, 0.6576], ["Ga", 0.15, 0.7449, 0.8113], ["O", 0.8319, 0.6781, 0.631], ["O", 0.2383, 0.1257, 0.7221], ["Ga", 0.9371, 0.3161, 0.7166], ["O", 0.97, 0.4422, 0.8574], ["Ga", 0.9096, 0.4868, 0.7721], ["O", 0.6127, 0.0487, 0.7288], ["O", 0.9918, 0.4692, 0.9635], ["N", 0.3073, 0.9465, 0.9172], ["O", 0.1561, 0.8318, 0.6297], ["Ga", 0.5703, 0.5036, 0.8754], ["O", 0.6463, 0.1702, 0.6701], ["O", 0.5158, 0.8545, 0.6763], ["O", 0.714, 0.7763, 0.8186], ["O", 0.6722, 0.8407, 0.9655], ["O", 0.6672, 0.354, 0.6294], ["N", 0.3343, 0.1689, 0.9568], ["Si", 0.8555, 0.8572, 0.9026], ["Si", 0.886, 0.1632, 0.8929], ["Ga", 0.8216, 0.3202, 0.9427], ["N", 0.1815, 0.3337, 0.6342], ["Ga", 0.0547, 0.431, 0.8239], ["O", 0.4122, 0.6491, 0.8054], ["Ga", 0.5478, 0.7462, 0.836], ["O", 0.0198, 0.9012, 0.9119], ["N", 0.7865, 0.4859, 0.6787], ["Ga", 0.467, 0.1039, 0.9378], ["Si", 0.7156, 0.8011, 0.7839], ["O", 0.83, 0.0122, 0.6703], ["N", 0.9827, 0.3366, 0.6767], ["Si", 0.0349, 0.9757, 0.7947], ["O", 0.8406, 0.6569, 0.965], ["Ga", 0.6425, 0.4994, 0.6554], ["Ga", 0.4592, 0.9267, 0.7084], ["Si", 0.4573, 0.9969, 0.8253], ["Ga", 0.994, 0.1802, 0.6566], ["N", 0.0721, 0.5588, 0.7949], ["Ga", 0.4642, 0.1242, 0.6543], ["O", 0.3805, 0.0284, 0.8527], ["O", 0.6854, 0.3535, 0.9647], ["Si", 0.8016, 0.7651, 0.7051], ["O", 0.5648, 0.9294, 0.8397], ["N", 0.5991, 0.1605, 0.8155], ["O", 0.5133, 0.5255, 0.6309], ["O", 0.9846, 0.4898, 0.6302], ["N", 0.0392, 0.0282, 0.8299], ["O", 0.4291, 0.3476, 0.675], ["Ga", 0.4866, 0.6815, 0.6567], ["O", 0.1555, 0.1057, 0.7763], ["Ga", 0.7312, 0.1308, 0.8352], ["Ga", 0.2762, 0.7703, 0.9369], ["Si", 0.7583, 0.4772, 0.7169], ["O", 0.4938, 0.992, 0.965]]}, "structure_after_r2scan": {"lattice_angstrom": [[9.228, 5.328, 0.0], [-9.228, 5.328, 0.0], [0.0, 0.0, 46.142]], "sites_fractional": [["Si", 0.9969, 0.498, 0.5945], ["Si", 0.1639, 0.8323, 0.5943], ["Si", 0.9992, 0.0013, 0.5927], ["Si", 0.1712, 0.3327, 0.5958], ["Si", 0.3296, 0.6656, 0.5955], ["Si", 0.3354, 0.1654, 0.5942], ["Si", 0.5025, 0.5045, 0.5944], ["Si", 0.6654, 0.8334, 0.5931], ["Si", 0.499, 0.9985, 0.5926], ["Si", 0.6654, 0.3369, 0.5936], ["Si", 0.8352, 0.6687, 0.5941], ["Si", 0.832, 0.1674, 0.593], ["C", 0.1641, 0.6652, 0.5809], ["C", 0.3325, 0.9984, 0.5803], ["C", 0.1685, 0.1671, 0.5806], ["C", 0.3343, 0.5012, 0.5815], ["C", 0.4981, 0.8312, 0.5804], ["C", 0.4996, 0.3362, 0.5804], ["C", 0.6685, 0.6683, 0.5804], ["C", 0.8312, 0.0004, 0.5797], ["C", 0.6655, 0.1687, 0.5803], ["C", 0.8333, 0.5015, 0.5805], ["C", 0.9996, 0.8341, 0.5802], ["C", 0.0027, 0.3334, 0.5813], ["Si", 0.1662, 0.6661, 0.5398], ["Si", 0.3328, 0.9996, 0.5394], ["Si", 0.1673, 0.1671, 0.5396], ["Si", 0.3333, 0.5, 0.54], ["Si", 0.4992, 0.8324, 0.5394], ["Si", 0.4999, 0.3342, 0.5395], ["Si", 0.667, 0.6667, 0.5394], ["Si", 0.8326, 0.9999, 0.5391], ["Si", 0.6664, 0.1672, 0.5393], ["Si", 0.8335, 0.5006, 0.5395], ["Si", 0.9999, 0.8331, 0.5394], ["Si", 0.0012, 0.3335, 0.5399], ["C", 0.1667, 0.5, 0.5258], ["C", 0.3333, 0.8333, 0.5258], ["C", 0.1667, 1.0, 0.5258], ["C", 0.3333, 0.3333, 0.5258], ["C", 0.5, 0.6667, 0.5258], ["C", 0.5, 0.1667, 0.5258], ["C", 0.6667, 0.5, 0.5258], ["C", 0.8333, 0.8333, 0.5258], ["C", 0.6667, 1.0, 0.5258], ["C", 0.8333, 0.3333, 0.5258], ["C", 0.0, 0.6667, 0.5258], ["C", 0.0, 0.1667, 0.5258], ["Si", 0.1667, 0.5, 0.4848], ["Si", 0.3333, 0.8333, 0.4848], ["Si", 0.1667, 1.0, 0.4848], ["Si", 0.3333, 0.3333, 0.4848], ["Si", 0.5, 0.6667, 0.4848], ["Si", 0.5, 0.1667, 0.4848], ["Si", 0.6667, 0.5, 0.4848], ["Si", 0.8333, 0.8333, 0.4848], ["Si", 0.6667, 1.0, 0.4848], ["Si", 0.8333, 0.3333, 0.4848], ["Si", 0.0, 0.6667, 0.4848], ["Si", 0.0, 0.1667, 0.4848], ["C", 0.1667, 0.6667, 0.4711], ["C", 0.3333, 0.0, 0.4711], ["C", 0.1667, 0.1667, 0.4711], ["C", 0.3333, 0.5, 0.4711], ["C", 0.5, 0.8333, 0.4711], ["C", 0.5, 0.3333, 0.4711], ["C", 0.6667, 0.6667, 0.4711], ["C", 0.8333, 0.0, 0.4711], ["C", 0.6667, 0.1667, 0.4711], ["C", 0.8333, 0.5, 0.4711], ["C", 0.0, 0.8333, 0.4711], ["C", 0.0, 0.3333, 0.4711], ["Si", 0.1667, 0.6667, 0.4302], ["Si", 0.3333, 0.0, 0.4302], ["Si", 0.1667, 0.1667, 0.4302], ["Si", 0.3333, 0.5, 0.4302], ["Si", 0.5, 0.8333, 0.4302], ["Si", 0.5, 0.3333, 0.4302], ["Si", 0.6667, 0.6667, 0.4302], ["Si", 0.8333, 0.0, 0.4302], ["Si", 0.6667, 0.1667, 0.4302], ["Si", 0.8333, 0.5, 0.4302], ["Si", 0.0, 0.8333, 0.4302], ["Si", 0.0, 0.3333, 0.4302], ["C", 1.0, 0.5, 0.4167], ["C", 0.1667, 0.8333, 0.4167], ["C", 0.0, 0.0, 0.4167], ["C", 0.1667, 0.3333, 0.4167], ["C", 0.3333, 0.6667, 0.4167], ["C", 0.3333, 0.1667, 0.4167], ["C", 0.5, 0.5, 0.4167], ["C", 0.6667, 0.8333, 0.4167], ["C", 0.5, 1.0, 0.4167], ["C", 0.6667, 0.3333, 0.4167], ["C", 0.8333, 0.6667, 0.4167], ["C", 0.8333, 0.1667, 0.4167], ["Si", 1.0, 0.5, 0.3756], ["Si", 0.1667, 0.8333, 0.3756], ["Si", 0.0, 0.0, 0.3756], ["Si", 0.1667, 0.3333, 0.3756], ["Si", 0.3333, 0.6667, 0.3756], ["Si", 0.3333, 0.1667, 0.3756], ["Si", 0.5, 0.5, 0.3756], ["Si", 0.6667, 0.8333, 0.3756], ["Si", 0.5, 1.0, 0.3756], ["Si", 0.6667, 0.3333, 0.3756], ["Si", 0.8333, 0.6667, 0.3756], ["Si", 0.8333, 0.1667, 0.3756], ["C", 0.1667, 0.6667, 0.362], ["C", 0.3333, 0.0, 0.362], ["C", 0.1667, 0.1667, 0.362], ["C", 0.3333, 0.5, 0.362], ["C", 0.5, 0.8333, 0.362], ["C", 0.5, 0.3333, 0.362], ["C", 0.6667, 0.6667, 0.362], ["C", 0.8333, 0.0, 0.362], ["C", 0.6667, 0.1667, 0.362], ["C", 0.8333, 0.5, 0.362], ["C", 0.0, 0.8333, 0.362], ["C", 0.0, 0.3333, 0.362], ["H", 0.1667, 0.6667, 0.3388], ["H", 0.3333, 0.0, 0.3388], ["H", 0.1667, 0.1667, 0.3388], ["H", 0.3333, 0.5, 0.3388], ["H", 0.5, 0.8333, 0.3388], ["H", 0.5, 0.3333, 0.3388], ["H", 0.6667, 0.6667, 0.3388], ["H", 0.8333, 0.0, 0.3388], ["H", 0.6667, 0.1667, 0.3388], ["H", 0.8333, 0.5, 0.3388], ["H", 0.0, 0.8333, 0.3388], ["H", 0.0, 0.3333, 0.3388], ["Si", 0.998, 0.493, 0.999], ["Si", 0.1641, 0.8295, 0.0003], ["Si", 0.0011, 0.999, 0.0009], ["Si", 0.1656, 0.3325, 0.9998], ["Si", 0.3288, 0.6654, 0.9999], ["Si", 0.3339, 0.1665, 0.9966], ["Si", 0.5023, 0.5069, 0.9983], ["Si", 0.6651, 0.831, 0.0022], ["Si", 0.4983, 0.9974, 0.0], ["Si", 0.6701, 0.3372, 0.0001], ["Si", 0.8354, 0.6629, 0.9996], ["Si", 0.8311, 0.1658, 0.0024], ["C", 0.1625, 0.663, 0.0134], ["C", 0.3319, 0.9999, 0.0127], ["C", 0.1688, 0.1662, 0.0126], ["C", 0.3333, 0.5004, 0.0131], ["C", 0.4985, 0.8314, 0.0138], ["C", 0.4996, 0.3352, 0.0111], ["C", 0.6688, 0.6667, 0.0137], ["C", 0.8328, 0.9986, 0.0139], ["C", 0.6643, 0.1669, 0.0138], ["C", 0.8356, 0.4987, 0.0141], ["C", 0.9995, 0.8322, 0.0135], ["C", 0.9994, 0.3305, 0.0144], ["Si", 0.1652, 0.6655, 0.0543], ["Si", 0.3329, 0.0006, 0.054], ["Si", 0.1679, 0.1666, 0.054], ["Si", 0.3335, 0.5001, 0.0541], ["Si", 0.4992, 0.8326, 0.0547], ["Si", 0.4992, 0.3334, 0.0535], ["Si", 0.6667, 0.6661, 0.0545], ["Si", 0.8335, 0.9997, 0.055], ["Si", 0.666, 0.1671, 0.0547], ["Si", 0.8342, 0.4998, 0.0546], ["Si", 0.9999, 0.8328, 0.0545], ["Si", 0.0001, 0.3334, 0.0548], ["C", 0.1667, 0.5, 0.0681], ["C", 0.3333, 0.8333, 0.0681], ["C", 0.1667, 1.0, 0.0681], ["C", 0.3333, 0.3333, 0.0681], ["C", 0.5, 0.6667, 0.0681], ["C", 0.5, 0.1667, 0.0681], ["C", 0.6667, 0.5, 0.0681], ["C", 0.8333, 0.8333, 0.0681], ["C", 0.6667, 1.0, 0.0681], ["C", 0.8333, 0.3333, 0.0681], ["C", 0.0, 0.6667, 0.0681], ["C", 0.0, 0.1667, 0.0681], ["Si", 0.1667, 0.5, 0.1091], ["Si", 0.3333, 0.8333, 0.1091], ["Si", 0.1667, 1.0, 0.1091], ["Si", 0.3333, 0.3333, 0.1091], ["Si", 0.5, 0.6667, 0.1091], ["Si", 0.5, 0.1667, 0.1091], ["Si", 0.6667, 0.5, 0.1091], ["Si", 0.8333, 0.8333, 0.1091], ["Si", 0.6667, 1.0, 0.1091], ["Si", 0.8333, 0.3333, 0.1091], ["Si", 0.0, 0.6667, 0.1091], ["Si", 0.0, 0.1667, 0.1091], ["C", 0.1667, 0.6667, 0.1228], ["C", 0.3333, 0.0, 0.1228], ["C", 0.1667, 0.1667, 0.1228], ["C", 0.3333, 0.5, 0.1228], ["C", 0.5, 0.8333, 0.1228], ["C", 0.5, 0.3333, 0.1228], ["C", 0.6667, 0.6667, 0.1228], ["C", 0.8333, 0.0, 0.1228], ["C", 0.6667, 0.1667, 0.1228], ["C", 0.8333, 0.5, 0.1228], ["C", 0.0, 0.8333, 0.1228], ["C", 0.0, 0.3333, 0.1228], ["Si", 0.1667, 0.6667, 0.1637], ["Si", 0.3333, 0.0, 0.1637], ["Si", 0.1667, 0.1667, 0.1637], ["Si", 0.3333, 0.5, 0.1637], ["Si", 0.5, 0.8333, 0.1637], ["Si", 0.5, 0.3333, 0.1637], ["Si", 0.6667, 0.6667, 0.1637], ["Si", 0.8333, 0.0, 0.1637], ["Si", 0.6667, 0.1667, 0.1637], ["Si", 0.8333, 0.5, 0.1637], ["Si", 0.0, 0.8333, 0.1637], ["Si", 0.0, 0.3333, 0.1637], ["C", 1.0, 0.5, 0.1772], ["C", 0.1667, 0.8333, 0.1772], ["C", 0.0, 0.0, 0.1772], ["C", 0.1667, 0.3333, 0.1772], ["C", 0.3333, 0.6667, 0.1772], ["C", 0.3333, 0.1667, 0.1772], ["C", 0.5, 0.5, 0.1772], ["C", 0.6667, 0.8333, 0.1772], ["C", 0.5, 1.0, 0.1772], ["C", 0.6667, 0.3333, 0.1772], ["C", 0.8333, 0.6667, 0.1772], ["C", 0.8333, 0.1667, 0.1772], ["Si", 1.0, 0.5, 0.2183], ["Si", 0.1667, 0.8333, 0.2183], ["Si", 0.0, 0.0, 0.2183], ["Si", 0.1667, 0.3333, 0.2183], ["Si", 0.3333, 0.6667, 0.2183], ["Si", 0.3333, 0.1667, 0.2183], ["Si", 0.5, 0.5, 0.2183], ["Si", 0.6667, 0.8333, 0.2183], ["Si", 0.5, 1.0, 0.2183], ["Si", 0.6667, 0.3333, 0.2183], ["Si", 0.8333, 0.6667, 0.2183], ["Si", 0.8333, 0.1667, 0.2183], ["C", 0.1667, 0.6667, 0.2319], ["C", 0.3333, 0.0, 0.2319], ["C", 0.1667, 0.1667, 0.2319], ["C", 0.3333, 0.5, 0.2319], ["C", 0.5, 0.8333, 0.2319], ["C", 0.5, 0.3333, 0.2319], ["C", 0.6667, 0.6667, 0.2319], ["C", 0.8333, 0.0, 0.2319], ["C", 0.6667, 0.1667, 0.2319], ["C", 0.8333, 0.5, 0.2319], ["C", 0.0, 0.8333, 0.2319], ["C", 0.0, 0.3333, 0.2319], ["H", 0.1667, 0.6667, 0.2551], ["H", 0.3333, 0.0, 0.2551], ["H", 0.1667, 0.1667, 0.2551], ["H", 0.3333, 0.5, 0.2551], ["H", 0.5, 0.8333, 0.2551], ["H", 0.5, 0.3333, 0.2551], ["H", 0.6667, 0.6667, 0.2551], ["H", 0.8333, 0.0, 0.2551], ["H", 0.6667, 0.1667, 0.2551], ["H", 0.8333, 0.5, 0.2551], ["H", 0.0, 0.8333, 0.2551], ["H", 0.0, 0.3333, 0.2551], ["O", 0.6778, 0.6747, 0.6771], ["O", 0.9107, 0.1831, 0.8207], ["O", 0.1536, 0.1467, 0.6729], ["O", 0.3164, 0.664, 0.9649], ["Ga", 0.5959, 0.4587, 0.7681], ["O", 0.336, 0.5463, 0.6831], ["O", 0.851, 0.4739, 0.9107], ["O", 0.8839, 0.8976, 0.7754], ["N", 0.3432, 0.8597, 0.8012], ["N", 0.4641, 0.5762, 0.8618], ["N", 0.8253, 0.9892, 0.9093], ["Ga", 0.9748, 0.8274, 0.8454], ["Ga", 0.3533, 0.5779, 0.8941], ["O", 0.488, 0.7198, 0.9197], ["Ga", 0.848, 0.8547, 0.6509], ["N", 0.9651, 0.8279, 0.6822], ["Ga", 0.1372, 0.428, 0.9349], ["Ga", 0.6693, 0.0058, 0.6551], ["N", 0.881, 0.4254, 0.7331], ["Ga", 0.8426, 0.0129, 0.9487], ["O", 0.2947, 0.3785, 0.735], ["Ga", 0.4058, 0.2998, 0.7158], ["Si", 0.287, 0.2608, 0.6518], ["O", 0.9526, 0.2801, 0.9182], ["Ga", 0.1588, 0.9709, 0.9404], ["N", 0.3352, 0.9623, 0.6817], ["O", 0.2813, 0.4008, 0.9142], ["O", 0.3791, 0.7304, 0.7374], ["N", 0.0953, 0.7461, 0.8583], ["O", 0.6391, 0.8856, 0.7746], ["O", 0.7661, 0.8572, 0.7214], ["O", 0.664, 0.8313, 0.6295], ["O", 0.6459, 0.1877, 0.9203], ["O", 0.6516, 0.3958, 0.8561], ["O", 0.9953, 0.9968, 0.9648], ["N", 0.1884, 0.5987, 0.9094], ["O", 0.6282, 0.6426, 0.7638], ["Ga", 0.6032, 0.3219, 0.8166], ["Ga", 0.1644, 0.9862, 0.6902], ["Si", 0.0462, 0.171, 0.8369], ["O", 0.8224, 0.7674, 0.8713], ["Ga", 0.124, 0.1717, 0.744], ["O", 0.9882, 0.0022, 0.6277], ["O", 0.8239, 0.6403, 0.7247], ["Ga", 0.7263, 0.5219, 0.9371], ["N", 0.5669, 0.4041, 0.9105], ["O", 0.7286, 0.7127, 0.9227], ["N", 0.179, 0.3374, 0.8272], ["N", 0.3233, 0.6627, 0.6332], ["Ga", 0.8196, 0.3342, 0.6567], ["Ga", 0.0315, 0.5721, 0.8836], ["O", 0.1636, 0.3293, 0.9649], ["O", 0.7637, 0.1721, 0.8746], ["O", 0.7491, 0.4521, 0.7892], ["O", 0.8208, 0.1553, 0.9664], ["Si", 0.5859, 0.6931, 0.942], ["Ga", 0.3634, 0.4385, 0.8144], ["Ga", 0.967, 0.658, 0.6652], ["Ga", 0.4001, 0.3559, 0.9363], ["Ga", 0.6865, 0.3169, 0.8895], ["Ga", 0.285, 0.8027, 0.6537], ["Ga", 0.7603, 0.0047, 0.7405], ["N", 0.4736, 0.3688, 0.8], ["O", 0.4975, 0.991, 0.6284], ["O", 0.1595, 0.8244, 0.9645], ["Ga", 0.2513, 0.8971, 0.8784], ["N", 0.3474, 0.1699, 0.6312], ["N", 0.5188, 0.5313, 0.9606], ["O", 0.8253, 0.1667, 0.6287], ["Ga", 0.3431, 0.559, 0.7222], ["O", 0.0267, 0.8034, 0.8032], ["O", 0.1315, 0.6509, 0.6754], ["N", 0.5897, 0.3834, 0.7299], ["O", 0.0154, 0.1683, 0.8718], ["N", 0.9505, 0.1698, 0.7392], ["Ga", 0.429, 0.7778, 0.7776], ["Ga", 0.1566, 0.4952, 0.6578], ["Ga", 0.1502, 0.7303, 0.8124], ["O", 0.8339, 0.6745, 0.6306], ["O", 0.242, 0.1158, 0.7218], ["Ga", 0.9399, 0.3057, 0.7163], ["O", 0.9788, 0.4303, 0.8579], ["Ga", 0.9122, 0.4742, 0.7721], ["O", 0.6169, 0.0384, 0.7282], ["O", 0.9912, 0.464, 0.9633], ["N", 0.3064, 0.9377, 0.9171], ["O", 0.1557, 0.8261, 0.6296], ["Ga", 0.5753, 0.4995, 0.8752], ["O", 0.6476, 0.162, 0.6699], ["O", 0.5183, 0.8461, 0.6759], ["O", 0.7127, 0.7595, 0.8177], ["O", 0.6726, 0.8351, 0.9652], ["O", 0.6656, 0.3476, 0.6294], ["N", 0.3351, 0.1628, 0.9566], ["Si", 0.8567, 0.8484, 0.9023], ["Si", 0.8882, 0.1548, 0.8924], ["Ga", 0.8228, 0.3137, 0.9424], ["N", 0.1828, 0.3272, 0.6341], ["Ga", 0.0571, 0.4165, 0.8239], ["O", 0.4123, 0.6335, 0.8044], ["Ga", 0.5472, 0.7312, 0.8352], ["O", 0.021, 0.8921, 0.9115], ["N", 0.7896, 0.4782, 0.6782], ["Ga", 0.4666, 0.0949, 0.9377], ["Si", 0.7143, 0.7852, 0.7831], ["O", 0.8319, 0.0057, 0.6703], ["N", 0.9848, 0.3292, 0.6763], ["Si", 0.0335, 0.9587, 0.7943], ["O", 0.8412, 0.6525, 0.9649], ["Ga", 0.6397, 0.4892, 0.6562], ["Ga", 0.4623, 0.9199, 0.7077], ["Si", 0.4588, 0.9832, 0.8254], ["Ga", 0.9962, 0.1732, 0.6565], ["N", 0.0741, 0.5453, 0.7951], ["Ga", 0.4658, 0.1175, 0.654], ["O", 0.3813, 0.0144, 0.8527], ["O", 0.6871, 0.3491, 0.9644], ["Si", 0.8056, 0.7546, 0.7047], ["O", 0.5664, 0.9158, 0.8393], ["N", 0.5998, 0.1473, 0.8154], ["O", 0.5142, 0.5217, 0.6309], ["O", 0.9832, 0.4869, 0.6302], ["N", 0.0371, 0.0124, 0.8294], ["O", 0.4316, 0.3418, 0.6748], ["Ga", 0.4853, 0.6732, 0.6561], ["O", 0.1541, 0.089, 0.7757], ["Ga", 0.7318, 0.1181, 0.8354], ["Ga", 0.2743, 0.762, 0.9369], ["Si", 0.7631, 0.468, 0.7165], ["O", 0.4941, 0.9867, 0.9651]]}, "definitions": "The barrier for holes is the channel's valence edge less the insulator's, and that for electrons is the insulator's conduction edge less the channel's. By our own rule, the glass's valence edge passes over one filled level for every 20 anions, which in oxides usually puts it 0.2 to 0.7 eV under the highest, and with nitrogen can put it further. Its conduction edge passes over up to as many empty levels that are spread over fewer than ten atoms.", "run_times": ["r²SCAN and HSE06 on the channel's crystal (8 atoms): 8 s on 16 vCPUs (Intel Xeon).", "melt, quench and vibrations of the glass with PET-MAD, 6 runs (127 atoms): 2,746 to 3,170 s each on 4 vCPUs (AMD EPYC).", "r²SCAN relaxation of the glass in the DFT code, 6 runs (127 atoms): 212 to 664 s each on 16 vCPUs (Intel Xeon).", "levels of the glass in the DFT code, once with HSE06 and twice with dielectric-dependent PBE0, 6 runs (127 atoms): 625 to 911 s each on 16 vCPUs (Intel Xeon).", "melt and quench of the insulator on the channel with PET-MAD, 10 runs (298 atoms): 1,066 to 2,750 s each on 16 vCPUs (AMD EPYC, Intel Xeon).", "r²SCAN relaxation of the stack in the DFT code, 10 runs (394 atoms): 222 to 435 s each on 16 vCPUs (Intel Xeon)."]}